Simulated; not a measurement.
{"formula": "V2Mn3Al", "space_group": "P4/mmm", "property": "relaxed structure and formation energy", "method": {"name": "r²SCAN", "program": "dft", "known_error": "On magnetic metals in our tests, it missed measured formation enthalpies by 0.08 eV per atom and volumes by 2% on average. Its competing phases and elements may have used any of our builds. Put on one zero, their energies agreed within 0.13 meV per atom in nine of ten, but about one magnetic run in fifty ended in another state."}, "notes": ["A learned potential took the relaxation's first steps, and DFT finished it. No distortion of lower symmetry was looked for, except any that an order of spins or orbitals brings, so the crystal may be unstable against one.", "The hull is built from a list of measured and predicted phases of these elements, in the same method. Most of those were relaxed by a learned potential and then loosely by DFT, which in a few left the potential's cell as it was.", "In our tests the cohesive energies of 22 transition metals missed by 0.4 eV per atom on average, and a compound carries its elements' errors in proportion.", "The states at the Fermi level are averaged over about 0.1 eV.", "A label such as Mn1 counts that element's sites, in the structure's order.", "The formation energy is relative to bcc V, antiferromagnetic δ-Mn (lower in r²SCAN than its usual form) and fcc Al.", "r²SCAN can give a metal moments that are too large, or that the real one lacks, and can choose the wrong order.", "r²SCAN's large moments on V or Mn made several metals' volumes over 5% too large in our tests."], "values": {"formation_energy_eV_per_atom": -0.286, "energy_above_hull_meV_per_atom": 28, "cohesive_energy_eV_per_atom": 4.06, "band_gap_eV": 0.0, "states_at_fermi_level_per_eV_per_atom": 0.43, "unenhanced_sommerfeld_coefficient_mJ_per_K2_per_mol_of_atoms": 1.01, "density_g_per_cm3": 5.89, "volume_Å3_per_atom": 13.81, "magnetic_order": "ferrimagnetic", "kind_of_order_is_decided_in_this_method": true, "net_moment_μB_per_formula_unit": 4.35, "dimensions_of_bonding": 3, "is_polar": false, "nearest_neighbours_Å": {"V–Mn": 2.57, "Mn–Al": 2.65}, "neighbours": {"V": "8 Mn (4 at 2.57 and 4 at 2.64 Å), 1 Al at 2.92 Å and 5 V (1 at 3.04 and 4 at 3.05 Å)", "Mn1": "8 V at 2.64 Å and 6 Mn (2 at 2.91 and 4 at 3.05 Å)", "Mn2": "4 V at 2.57 Å, 4 Al at 2.65 Å and 6 Mn (1 at 2.91, 4 at 3.05 and 1 at 3.07 Å)", "Al": "8 Mn at 2.65 Å, 2 V at 2.92 Å and 4 Al at 3.05 Å"}, "lowest_mixture_of_other_formulas": [{"formula": "Mn2VAl", "space_group": "Fm-3m", "share_of_atoms": 0.667, "formation_energy_eV_per_atom": -0.359, "structure_is_from": "the Materials Project"}, {"formula": "VMn", "space_group": "Pm-3m", "share_of_atoms": 0.333, "formation_energy_eV_per_atom": -0.224, "structure_is_from": "the Materials Project"}], "energy_above_that_mixture_meV_per_atom": 28}, "structure": {"cell": {"a": 3.053, "c": 8.887}, "sites": [["V", "2g", 0, 0, 0.1712], ["Mn", "1c", 0.5, 0.5, 0], ["Mn", "2h", 0.5, 0.5, 0.3272], ["Al", "1b", 0, 0, 0.5]], "relaxed_in": "r²SCAN", "before_relaxation": {"source": "a calculated one from the Alexandria database", "space_group": "P4/mmm", "cell": {"a": 2.909, "c": 8.657}, "sites": [["V", "2g", 0, 0, 0.1699], ["Mn", "1c", 0.5, 0.5, 0], ["Mn", "2h", 0.5, 0.5, 0.3226], ["Al", "1b", 0, 0, 0.5]]}}, "notes_on_the_results": {"notes": ["Another structure of this formula, one from Alexandria in space group Cmmm, lies 25 meV per atom below the crystal. That structure has a formation energy of −0.311 eV per atom and 13.7 Å³ per atom, and is listed with 6 atoms in its primitive cell. On its own mesh of k-points, that structure's gap is zero in r²SCAN."]}, "run_times": {"relaxation_and_ground_state": ["The learned potential PET-OMat, first guess at the structure, which DFT may not use (6 atoms): 9 s on 4 vCPUs (AMD EPYC).", "r²SCAN single point (6 atoms, 128 k-points, spin-polarised): 19 s on 4 vCPUs (Intel Xeon).", "r²SCAN relaxation (6 atoms, 486 k-points, spin-polarised, 9 steps): 52 s on 4 vCPUs (Intel Xeon).", "r²SCAN relaxation (12 atoms, 243 k-points, spin-polarised, 9 steps): 26 s on 16 vCPUs (Intel Xeon).", "r²SCAN single point, 28 runs (spin-polarised): from 9 s (6 atoms, 384 k-points, light settings) to 66 s (12 atoms, 192 k-points, light settings) on 4 vCPUs (Intel Xeon), summing to 12 min.", "r²SCAN single point, 5 runs (12 atoms, spin-polarised): from 10 s (192 k-points, light settings) to 20 s (200 k-points, light settings) on 16 vCPUs (Intel Xeon), summing to 75 s.", "r²SCAN single point with band energies (6 atoms, 1,024 k-points, bands at 247 k-points, spin-polarised): 15 s on 16 vCPUs (Intel Xeon).", "Together these used 83 vCPU-minutes."]}}